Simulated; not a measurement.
{"formula": "RbTlUBr6", "space_group": "P-31c", "property": "relaxed structure and formation energy", "method": {"name": "r²SCAN+U (U = 1 eV on uranium)", "program": "dft", "known_error": "On oxides and halides of Ce and uranium in our tests, it missed measured formation enthalpies by 0.04 eV per atom on average."}, "notes": ["A learned potential took the relaxation's first steps, and DFT finished it. No distortion of lower symmetry was looked for, except any that an order of spins or orbitals brings, so the crystal may be unstable against one.", "The values with spin–orbit coupling rest on a further run, with no atom moved and the spins started along c. All the others leave it out.", "The hull is built from a list of measured and predicted phases of these elements, in the same method. Most of those were relaxed by a learned potential and then loosely by DFT, which in a few left the potential's cell as it was.", "The energies of the metals with a U, and of O₂, F₂ and Cl₂, each have a shift that is fitted to measured formation enthalpies.", "The formation energy is relative to bcc Rb, hcp Tl, uranium's fitted energy and solid Br₂.", "Our list of phases has no other structure of this formula, so none was compared.", "The moments on uranium are the spins alone, without the orbital moment, which opposes the spin and is usually as large or larger. The real moments on uranium, and their order, may be quite different, or they may vanish.", "Uranium has no stable isotope, so this crystal is radioactive.", "The formation energy isn't corrected for spin–orbit coupling.", "In our tests on UO₂, CeO₂ and CeF₃, the gap in r²SCAN+U was about 1 to 3 eV too narrow (against the measured gaps in Chen and Kaltsoyannis, J. Phys. Chem. C 126, 11426, 2022; Lukens et al., Chemical Science, 2023; and Itoh et al., Journal of Luminescence, 2009).", "With spin–orbit coupling a gap in r²SCAN+U is usually too narrow, so it needn't be nearer the real one than the gap without.", "r²SCAN+U can choose the wrong magnetic order, or give one to a crystal that really has none."], "caution": "Some of these results are doubtful; see the notes after them.", "values": {"formation_energy_eV_per_atom": -1.592, "energy_above_hull_meV_per_atom": 29, "band_gap_eV": 1.7, "gap_is_direct": false, "least_direct_gap_eV": 1.73, "density_g_per_cm3": 4.34, "volume_Å3_per_atom": 42.79, "magnetic_order": "ferromagnetic", "kind_of_order_is_decided_in_this_method": false, "net_moment_μB_per_formula_unit": 2.0, "band_gap_with_spin_orbit_eV": 1.41, "dimensions_of_bonding": 3, "is_polar": false, "nearest_neighbours_Å": {"U–Br": 2.8, "Tl–Br": 3.32, "Rb–Br": 3.47}, "neighbours": {"Rb": "6 Br at 3.47 Å [RbBr₆ octahedron, angles 83 to 97°]", "Tl": "6 Br at 3.32 Å [TlBr₆ octahedron, angles 72 to 98°]", "U": "6 Br at 2.80 Å [UBr₆ octahedron]", "Br": "1 U at 2.80 Å, 1 Tl at 3.32 Å and 1 Rb at 3.47 Å"}, "lowest_mixture_of_other_formulas": [{"formula": "Tl2UBr6", "space_group": "P2_1/c", "share_of_atoms": 0.5, "formation_energy_eV_per_atom": -1.382, "structure_is_from": "Alexandria"}, {"formula": "Rb2UBr6", "space_group": "P2_1/c", "share_of_atoms": 0.5, "formation_energy_eV_per_atom": -1.859, "structure_is_from": "Alexandria"}], "energy_above_that_mixture_meV_per_atom": 29}, "structure": {"cell": {"a": 8.11, "c": 13.522}, "sites": [["Rb", "2b", 0, 0, 0], ["Tl", "2c", "1/3", "2/3", 0.25], ["U", "2d", "2/3", "1/3", 0.25], ["Br", "12i", 0.0484, 0.3905, 0.6299]], "relaxed_in": "r²SCAN+U (U = 1 eV on uranium)", "before_relaxation": {"source": "a calculated one from the Alexandria database", "space_group": "P-31c", "cell": {"a": 8.153, "c": 13.93}, "sites": [["Rb", "2b", 0, 0, 0], ["Tl", "2c", "1/3", "2/3", 0.25], ["U", "2d", "2/3", "1/3", 0.25], ["Br", "12i", 0.0506, 0.3907, 0.6337]]}}, "notes_on_the_results": {"notes": ["Through its 6 Br, Tl shares edges with 3 U. Through its 6 Br, U shares edges with 3 Tl. That count leaves out Rb.", "The magnetic order is undecided, since the lowest states are too close to rank with confidence. The spins lie 8.1 Å or more apart and hardly couple, so they would be paramagnetic at all but the lowest temperatures.", "Occupations of the f shells' natural orbitals, out of 1 for each spin, with U = 1 eV on uranium: U, majority 1.00 × 2, 0.15 × 2, 0.07, 0.04 × 2 and minority 0.09 × 2, 0.08, 0.04 × 2, 0.03, 0.00. These 5f orbitals are found without spin–orbit coupling, which would mix them, so the real states are combinations of them.", "The electrons with a U may settle in several states, and this is the lowest that a search found in this cell.", "The band gap is indirect, from Γ to a point near k = (0.32, 0.32, 0.05). Both edges of the gap belong to the majority spin. The least direct gap within one spin lies at Γ. Here k is in the reciprocal axes of the conventional cell."]}, "run_times": {"relaxation_and_ground_state": ["The learned potential PET-OMat, first guess at the structure, which DFT may not use (18 atoms): 10 s on 4 vCPUs (Intel Xeon).", "r²SCAN+U single point, 9 runs (18 atoms): from 21 s (12 k-points, light settings) to 69 s (18 k-points, spin-polarised) on 4 vCPUs (Intel Xeon), summing to 6.4 min.", "r²SCAN+U single point, 4 runs (36 atoms, spin-polarised, light settings): from 22 s (9 k-points) to 59 s (16 k-points) on 16 vCPUs (Intel Xeon), summing to 2.4 min.", "r²SCAN+U search for the lowest filling of the orbitals, 2 runs (18 atoms, 3 k-points, spin-polarised, light settings): 17 to 23 s each on 4 vCPUs (Intel Xeon).", "r²SCAN+U relaxation, 3 runs (18 atoms, spin-polarised): from 70 s (75 k-points, 2 steps) to 2.3 min (18 k-points, 9 steps) on 16 vCPUs (Intel Xeon), summing to 4.8 min.", "r²SCAN+U single point with band energies, 3 runs (18 atoms, spin-polarised): from 31 s (12 k-points, bands at 14 k-points) to 54 s (75 k-points, bands at 30 k-points) on 16 vCPUs (Intel Xeon), summing to 2.2 min.", "r²SCAN+U+SOC single point with band energies, 2 runs (18 atoms, 12 k-points): 3.5 min (bands at 14 k-points) and 18 min (with a search for the band edges over many further k-points) on 16 vCPUs (Intel Xeon).", "Together these used 8.8 vCPU-hours."]}}